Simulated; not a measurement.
{"property": "migration barrier of a dopant or an impurity", "host": "YOF", "host_structure": "rhombohedral", "guest": "Au", "defect": "interstitial Au", "charge": -1, "unpaired_electrons": 0, "choice_of_charge": "A rough first look in r²SCAN tried the charges +3, +1 and −1. This one was taken as the lowest of those over part of the gap. It needn't be the stable one at a given Fermi level.", "definition": "The highest point of the lowest path that was found on which the guest can travel without end in at least one direction, counted from the defect's lowest form (a form is a relaxed local minimum), at a fixed charge and spin. As for diffusion in equilibrium, the path needn't pass through that form, though a guest that starts there has to get out of it first. The guest may take a host atom's site while that atom stays beside it (within 3.3 Å for the lowest form, unless the path has a lower one, and about 4.7 Å on the way, or 0.3 Å more in the larger cell). It leaves out the energy to form the defect, and any trapping at others.", "method": "Plane-wave PAW DFT in our DFT code, on the host's r²SCAN lattice, with the supercell fixed and all atoms free. Forms were relaxed from many starts and joined by climbing-image elastic bands, in r²SCAN at 420 eV, in 96 sites with one mean-value k-point. The search then went on from its low forms and hops in 288 sites with the Γ point. In all it took 112 relaxations and 107 bands in r²SCAN. r²SCAN's barrier is from single points on the deciding structures, at 520 eV with one mean-value k-point. HSE06's adds to each of those the change from r²SCAN to HSE06 in the 96-site cell, where both relaxed the forms and the bands. HSE06 had no search of its own. The barrier has no spin polarisation. Single points at 420 eV, with the searches' k-points, then tested the lowest form and the highest saddle against r²SCAN's triplet and, if that lay under 2.5 eV above, against a start with opposite spins. Warnings about magnetism can come from those. A charged cell has a uniform background, and no correction, which would nearly cancel in a barrier. There is no zero-point, thermal, spin–orbit or added dispersion term.", "known_errors": "Against measured barriers of interstitials, r²SCAN missed 13 in covalent semiconductors, mostly silicon, by 0.11 eV on average (at worst 0.75 too low); 5 of H, Li and He in TiO₂, SnO₂ and In₂O₃ by 0.42 eV on average (at worst 1.15 too low); and 10 loosely measured ones, most in nitrides, by 0.43 eV on average (at worst 1.15 too low). HSE06 did about as well. None was of a halogen or in HfO₂, ZrO₂ or Al₂O₃, and a measured barrier can include trapping or be along a harder direction. The search can miss a lower form or path. A second one, with other random starts and twice the effort, moved 3 of 97 barriers by over 0.1 eV. VASP, on the same structures, came within 0.02 eV of 18 r²SCAN barriers of closed-shell defects in hosts with a gap, on average, and 0.11 at worst.", "doubts": ["Some of these results are doubtful; see the notes after them."], "migration_barrier_eV": {"r2SCAN": 0.59, "HSE06": null}, "r2SCAN_barrier_is_for_travel": "within the (0 0 1) plane", "why_null": {"HSE06": "In the smaller cell the highest point of its hop was an end that had to be held in place, so HSE06's change wasn't taken at a saddle."}, "directions": {"about": "These are r²SCAN's as relaxed, and those by extent count from form A. Directions and planes are in the conventional cell, and stand for their equivalents, which together may span more dimensions than one path does. All but the lowest had a lighter search, and so are upper bounds.", "r2SCAN_barriers_by_extent_of_travel_eV": {"within the (0 0 1) plane": 0.59, "in all three dimensions": 2.14}, "if_it_never_rests_on_a_host_site": {"r2SCAN_barrier_eV": 1.6, "from_a_form_whose_r2SCAN_energy_is_eV": 0.54, "which_is": "Au between the sites, with a displaced F atom 3.3 Å from it. Nearest to the guest are 2 Y at 2.61 to 2.62 Å, 2 O at 2.64 Å, 2 F at 2.64 to 2.65 Å, 2 Y at 2.99 to 3.01 Å and at least 4 F at 3.15 to 3.26 Å."}}, "path": {"about": "Structures and energies here are r²SCAN's as relaxed, before the final single points, and energies count from form A. A letter stands for all of a form's copies by symmetry, and a hop may be taken either way. Up to five of the lowest forms are listed, with those on the path. Other atoms than those named may lie well off their sites.", "forms": {"A": {"r2SCAN_energy_eV": 0.0, "is": "Au on a site of F, with a displaced F atom 2.9 Å from it. Nearest to the guest are 4 Y at 2.60 to 2.71 Å, 4 F at 2.68 to 2.86 Å and 3 O at 2.98 to 2.99 Å."}, "B": {"r2SCAN_energy_eV": 0.54, "is": "Au between the sites, with a displaced F atom 3.3 Å from it. Nearest to the guest are 2 Y at 2.61 to 2.62 Å, 2 O at 2.64 Å, 2 F at 2.64 to 2.65 Å, 2 Y at 2.99 to 3.01 Å and at least 4 F at 3.15 to 3.26 Å."}, "C": {"r2SCAN_energy_eV": 0.71, "is": "Au between the sites, with a displaced F atom 2.9 Å from it, and a host atom on another element's site. Nearest to the guest are 1 O at 2.46 Å, 2 F at 2.57 to 2.60 Å, 3 Y at 2.60 to 2.66 Å and 4 F at 2.89 to 2.99 Å."}, "D": {"r2SCAN_energy_eV": 0.71, "is": "Au between the sites, with a displaced F atom 3.0 Å from it, and a host atom on another element's site. Nearest to the guest are 1 O at 2.49 Å, 2 F at 2.56 Å, 3 Y at 2.60 to 2.64 Å and 4 F at 2.89 to 2.96 Å."}, "E": {"r2SCAN_energy_eV": 0.78, "is": "Au on a site of F, with a displaced F atom 2.7 Å from it. Nearest to the guest are 4 Y at 2.62 to 2.73 Å, 4 F at 2.65 to 2.76 Å and 3 O at 2.86 to 3.03 Å."}}, "hops": [{"hop": 1, "between": ["A", "B"], "largest_moves": "F by 2.0 Å and Au by 1.5 Å", "r2SCAN_energies_along_it_eV": [0.0, 0.05, 0.13, 0.3, 0.51, 0.59, 0.56, 0.54], "is_the_highest": true}], "a_sequence_of_hops_that_repeats": [1, 1], "at_the_highest_saddle": "Nearest to the guest are 1 F at 2.57 Å, 2 O at 2.60 to 2.73 Å, 3 Y at 2.61 to 2.81 Å and 4 F at 2.77 to 3.21 Å."}, "r2SCAN_as_relaxed_by_sites_in_the_supercell_eV": {"96": 0.44, "288": 0.59, "96, for the larger cell's form and saddle": 0.44}, "structures": {"about": "The cells are the host's r²SCAN ones. The atoms are those within 4.5 Å of the guest, in Å from it, as r²SCAN relaxed them. The saddle needn't lie beside the lowest form.", "space_group": "R-3m (166)", "conventional_cell_ang": [[3.796, 0.0, 0.0], [-1.898, 3.288, 0.0], [0.0, 0.0, 18.905]], "supercell_ang": [[15.185, 0.0, 0.0], [7.593, 13.151, 0.0], [0.0, 0.0, 18.905]], "lowest_form": ["Au 0.00 0.00 0.00", "Y 0.00 -0.01 2.60", "F -1.98 1.14 1.39", "F 1.99 1.14 1.39", "F 0.00 -2.30 1.39", "Y -1.97 1.13 -1.47", "Y 1.98 1.13 -1.47", "Y 0.00 -2.28 -1.46", "F 0.00 -0.01 -2.86", "O 0.00 2.31 -1.89", "O -2.00 -1.16 -1.89", "O 2.01 -1.16 -1.89", "O 0.00 2.19 2.91", "O -1.91 -1.11 2.91", "O 1.91 -1.11 2.91", "F -1.93 3.23 -0.22", "F 1.93 3.23 -0.22", "F -3.77 0.04 -0.22", "F 3.77 0.04 -0.22", "F -1.84 -3.29 -0.22", "F 1.84 -3.30 -0.22", "O -2.04 1.17 -3.66", "O 2.04 1.17 -3.66", "O 0.00 -2.36 -3.66", "Y -1.90 3.26 2.25", "Y 1.91 3.26 2.25", "Y -3.78 0.01 2.25", "Y 3.79 0.01 2.25", "Y -1.88 -3.29 2.25", "Y 1.88 -3.29 2.25", "F 0.00 4.33 1.18"], "highest_saddle": ["Au 0.00 0.00 0.00", "F 1.27 -2.10 0.76", "O -0.92 -0.78 -2.31", "Y 1.33 0.53 2.18", "Y -0.79 1.59 -1.95", "O -0.66 -0.89 2.50", "F -2.65 0.55 -0.56", "Y 1.16 -1.84 -1.77", "F -0.71 1.51 2.41", "F -0.77 -2.93 -0.60", "F 1.13 0.41 -2.98", "Y -2.61 0.39 1.89", "F -2.64 -1.76 0.78", "F 3.00 1.41 0.77", "Y -0.68 -2.95 1.86", "F -0.83 3.44 -0.46", "Y -2.68 -1.83 -1.65", "O 1.14 2.72 -2.20", "Y 2.99 1.47 -1.69", "O 3.12 -0.75 -2.11", "O 1.33 2.73 2.51", "O 3.11 -0.74 2.50", "Y -0.73 3.69 1.90", "F 3.13 -2.97 -0.63", "O -2.71 2.64 -2.29", "O -0.84 1.57 -4.12"]}, "notes_on_the_results": {"doubts": ["In r²SCAN a form with the displaced host atom further from the guest, or the host further rearranged, lies up to 0.4 eV below the lowest compact form. It isn't the zero here, so the barrier may be too low by that much, or the defect may break up before it travels."]}, "warnings_in_any_run_including_those_set_aside": {"cutoff_below_recommended": "The cutoff of 420 eV is below the recommended 500 eV.", "lost_moment": "An atom or the cell lost its initial magnetic moment.", "changed_orbitals": "An atom's p, d or f electrons moved to other orbitals or atoms between two SCF runs.", "neb_end_point": "The last end point has a residual force of 0.0785 eV/Å, so the barrier from this end point is underestimated.", "barrier_in_doubt": "The path is highest at an end point, so it has no barrier, to the accuracy of force_tolerance."}, "run_times": ["a first look at one charge, with several r²SCAN relaxations side by side, in our DFT code (97 atoms): 718 s on 16 vCPUs (AMD EPYC).", "a stretch of the search, which is many r²SCAN relaxations and elastic bands, in our DFT code, 5 runs (97 to 289 atoms): 2,542 to 6,657 s each on 16 vCPUs (AMD EPYC).", "r²SCAN single point, in our DFT code, 2 runs (97 atoms): 28 to 38 s each on 16 vCPUs (AMD EPYC).", "r²SCAN single point, at the higher cutoff and on the finer mesh, in our DFT code, 2 runs (289 atoms): 123 to 135 s each on 16 vCPUs (AMD EPYC).", "relaxations in r²SCAN and then in HSE06, in our DFT code (97 atoms): 102 s on 16 vCPUs (AMD EPYC).", "elastic bands in r²SCAN and then in HSE06, with their ends' relaxations, in our DFT code (97 atoms): 595 s on 16 vCPUs (AMD EPYC).", "HSE06 single point, in our DFT code (97 atoms): 75 s on 16 vCPUs (AMD EPYC).", "r²SCAN single points that test a closed shell against spin-polarised states, in our DFT code, 3 runs (97 to 289 atoms): 69 to 396 s each on 16 vCPUs (AMD EPYC)."]}